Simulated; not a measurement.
{"formula": "RbGaO2", "space_group": "I-42d", "property": "relaxed structure and formation energy", "method": {"name": "r²SCAN", "program": "dft", "known_error": "On oxides and halides in our tests, it missed measured formation enthalpies by 0.07 eV per atom and volumes by 1% on average. Its competing phases and elements may have used any of our builds. Put on one zero, their energies agreed within 0.13 meV per atom in nine of ten, but about one magnetic run in fifty ended in another state."}, "notes": ["A learned potential took the relaxation's first steps, and DFT finished it. No distortion of lower symmetry was looked for, except any that an order of spins or orbitals brings, so the crystal may be unstable against one.", "The hull is built from a list of measured and predicted phases of these elements, in the same method. Most of those were relaxed by a learned potential and then loosely by DFT, which in a few left the potential's cell as it was.", "The formation energy is relative to bcc Rb, α-Ga and O₂ molecules.", "The gap in r²SCAN is typically 20 to 30% too narrow, by our tests."], "structure": {"cell": {"a": 5.779, "c": 7.777}, "sites": [["Rb", "4a", 0, 0, 0], ["Ga", "4b", 0, 0, 0.5], ["O", "8d", 0.3935, 0.25, 0.125]], "relaxed_in": "r²SCAN", "before_relaxation": {"source": "a calculated one from the Open Quantum Materials Database", "space_group": "I-42d", "cell": {"a": 5.783, "c": 7.763}, "sites": [["Rb", "4a", 0, 0, 0], ["Ga", "4b", 0, 0, 0.5], ["O", "8d", 0.3876, 0.25, 0.125]]}}, "values": {"formation_energy_eV_per_atom": -2.012, "energy_above_hull_meV_per_atom": 0, "cohesive_energy_eV_per_atom": 4.33, "band_gap_eV": 3.81, "gap_is_direct": false, "least_direct_gap_eV": 3.86, "density_g_per_cm3": 4.79, "volume_Å3_per_atom": 16.23, "magnetic_order": "none", "dimensions_of_bonding": 3, "is_polar": false, "nearest_neighbours_Å": {"Ga–O": 1.85, "Rb–O": 2.86}, "neighbours": {"Rb": "8 O (4 at 2.86 and 4 at 3.31 Å) [4 more O at 3.91 Å]", "Ga": "4 O at 1.85 Å [GaO₄ tetrahedron, angles 106 to 116°]", "O": "2 Ga at 1.85 Å (141° apart) and 4 Rb (2 at 2.86 and 2 at 3.31 Å)"}, "shortest_distances_of_other_pairs_Å": {"Rb–Rb": 3.48, "Rb–Ga": 3.48, "Ga–Ga": 3.48}, "lowest_mixture_of_other_formulas": [{"formula": "Rb2Ga4O7", "space_group": "P-31m", "share_of_atoms": 0.542, "formation_energy_eV_per_atom": -2.017, "structure_is_by_analogy": true}, {"formula": "Rb4Ga2O5", "space_group": "C2/c", "share_of_atoms": 0.458, "formation_energy_eV_per_atom": -1.825, "structure_is_by_analogy": true}], "energy_above_that_mixture_meV_per_atom": -83}, "notes_on_the_results": {"notes": ["Through its 4 O, Ga shares corners with 4 Ga (Ga–O–Ga 141°). That count leaves out Rb.", "Another structure of this formula, one built by analogy with a form of RbFeO₂, in space group Pbca, lies 1 meV per atom below the crystal, which counts as a tie, and has nearly the same volume.", "No moments survive from a start with parallel spins.", "The band gap is indirect, from a point near k = (0.12, 0.13, 0) to Γ. At their nearest, the two edges' k-points lie 0.19 Å⁻¹ apart. The least direct gap lies at Γ. Here k is in the reciprocal axes of the conventional cell."]}, "run_times": {"relaxation_and_ground_state": ["The learned potential PET-MAD, first guess at the structure, which DFT may not use (8 atoms): 14 s on 4 vCPUs (AMD EPYC).", "r²SCAN single point, 2 runs (8 atoms): 11 s (75 k-points, spin-polarised) and 12 s (7×7×7 k-mesh) on 4 vCPUs (Intel Xeon).", "r²SCAN relaxation (8 atoms, 75 k-points, 4 steps): 10 s on 4 vCPUs (Intel Xeon).", "r²SCAN single point with band energies, 2 runs (8 atoms, 75 k-points): 7 s (bands at 15 k-points) and 14 s (bands at 57 k-points) on 4 vCPUs (Intel Xeon).", "Together these used 4.5 vCPU-minutes."]}}